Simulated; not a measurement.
{"formula": "La6OsCl11", "space_group": "C2/m", "property": "band gap", "method": {"name": "HSE06, without phonons or spin–orbit coupling, but for the values that name the coupling", "program": "dft", "known_error": "We have no test on such magnets, and in our tests on 44 magnetic insulators of 3d metals HSE06 missed the measured gap by 0.7 eV on average."}, "notes": ["Whether the gap is direct is judged in the zone of the magnetic cell, which is twice as large as the crystal's primitive cell and folds its bands.", "In our tests on eight semiconductors of Ru or Ir, HSE06's gaps were 0.3 eV wider than measured on average, and r²SCAN's were the nearer in six.", "That is with the moments along c, and is only an estimate, since a magnet's band edges may be other states in the two methods.", "The remaining notes are on the crystal's structure and ground state.", "r²SCAN+rVV10 can choose the wrong magnetic order, or give one to a crystal that really has none."], "caution": "The crystal's structure or ground state is in some doubt; see the notes after the results.", "structure": {"cell": {"a": 10.425, "b": 12.886, "c": 7.456, "beta": 94.88}, "sites": [["La", "4i", 0.196, 0, 0.238], ["La", "8j", 0.1387, 0.1539, 0.7708], ["Os", "2a", 0, 0, 0], ["Cl", "2c", 0, 0, 0.5], ["Cl", "4i", 0.312, 0, 0.6332], ["Cl", "8j", 0.1243, 0.218, 0.3617], ["Cl", "8j", 0.1495, 0.3552, 0.945]], "relaxed_in": "r²SCAN+rVV10", "starting_structure": "a guess, made by putting other elements into another crystal's structure, and relaxing or resizing it with learned potentials"}, "values": {"band_gap_eV": 0.61, "gap_type": "indirect, but nearly direct", "least_direct_gap_eV": 0.63, "band_gap_with_spin_orbit_eV": 0.62}, "ground_state": {"method": "r²SCAN+rVV10", "program": "dft", "energy_above_hull_meV_per_atom": 0, "band_gap_eV": 0.25, "band_gap_with_spin_orbit_eV": 0.26, "magnetic_order": "antiferromagnetic"}, "notes_on_the_results": {"notes": ["The gap with spin–orbit coupling is HSE06's, plus the 0.01 eV that the coupling adds to the gap in r²SCAN+rVV10 on this structure.", "The coupling changes the ground state's gap by at most a third, and on average narrows its direct gaps by under a third of the least one, so the bands are taken not to be inverted by it.", "The remaining notes are on the crystal's structure and ground state.", "Each spin is spread over several atoms or lies between them. The spin density's absolute value adds up to 1.18 μB per formula unit, and the moments within atomic spheres, without their signs, to 0.35. The state that counts as parallel spins has a net moment of 1.00 μB per formula unit.", "The ground state's band edges weren't searched for again with spin–orbit coupling, so its gap with that may be too wide."]}, "run_times": {"this_property": ["HSE06 single point with band energies, 3 runs (36 atoms, 8 k-points, spin-polarised): from 65 s (bands at 3 k-points) to 4.5 min (bands at 15 k-points) on 32 vCPUs (Intel Xeon), summing to 8.0 min.", "PBEsol+U single point (36 atoms, 4 k-points, spin-polarised): 21 s on 4 vCPUs (Intel Xeon).", "HSE06 single point (36 atoms, 8 k-points, spin-polarised): 18 min on 32 vCPUs (Intel Xeon).", "Together these used 14 vCPU-hours."]}}